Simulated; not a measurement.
{"formula": "Ba3Ga3N5", "space_group": "C2/c", "property": "surface energy and band edges", "of": {"face": "(0 0 1)", "termination": "half a plane of Ba, with N at 0.84 Å beneath it as cut"}, "method": {"name": "r²SCAN on a slab, with HSE06 for the band edges that are marked so", "program": "dft", "known_error": "In our tests on ten faces, ionisation energies were on average 0.4 eV off in HSE06 and 0.8 in r²SCAN, and up to 1.1 and 1.7 too low (MgO), and seven faces' affinities 0.3 and 0.4 eV off on average, and up to 0.9 and 1.2; the surface energy is untested."}, "notes": ["The band edges are the crystal's own, and leave out the face's states in the gap.", "The cut leaves half of one plane on each side, and a face that ends in a whole plane can have very different values.", "The cut breaks 18.6 Ba–N (2.72 to 3.12 Å) bonds per nm², for the two new faces together.", "The slab is bare and stoichiometric. A learned potential (PET-OMat) chose its cut and starting positions, from which r²SCAN relaxed it, with its middle held. A reconstruction may have been missed.", "The remaining notes are on the crystal's structure and ground state.", "The gap in r²SCAN is typically 20 to 30% too narrow, by our tests."], "caution": "Some of these results are doubtful; see the notes after them.", "structure": {"cell": {"a": 16.783, "b": 8.333, "c": 11.651, "beta": 109.81}, "sites": [["Ba", "4e", 0, 0.1554, 0.25], ["Ba", "4e", 0, 0.6617, 0.25], ["Ba", "8f", 0.189, 0.4096, 0.3841], ["Ba", "8f", 0.206, 0.1248, 0.8374], ["Ga", "8f", 0.0793, 0.0675, 0.9984], ["Ga", "8f", 0.0796, 0.4355, 0.0568], ["Ga", "8f", 0.0977, 0.245, 0.5497], ["N", "8f", 0.0302, 0.3987, 0.4211], ["N", "8f", 0.0446, 0.0743, 0.617], ["N", "8f", 0.137, 0.2682, 0.0031], ["N", "8f", 0.1514, 0.1033, 0.4612], ["N", "8f", 0.1564, 0.4079, 0.6735]], "relaxed_in": "r²SCAN", "starting_structure": "a measured one from the Crystallography Open Database", "slab": {"atoms": 176, "thickness_A": 21.9, "surface_cell": {"a": 8.33, "b": 16.78, "gamma": 90.0}}}, "values": {"surface_energy_J_per_m2": 0.85, "ionisation_energy_eV": 2.4, "electron_affinity_eV": 0.47, "ionisation_energy_hse06_eV": 2.5, "electron_affinity_hse06_eV": -0.05, "gap_at_face_eV": 0.12, "filled_surface_states_above_valence_top_eV": 0.2, "empty_surface_states_below_conduction_bottom_eV": 1.61, "tensile_surface_stress_averaged_over_directions_N_per_m": 0.5, "outer_atoms_move_out_from_slab_middle_A": {"Ba": -0.21}}, "ground_state": {"method": "r²SCAN", "program": "dft", "energy_above_hull_meV_per_atom": 8, "magnetic_order": "none"}, "notes_on_the_results": {"notes": ["Relaxing moves Ba atoms by up to 1.0 Å, so the values are of a face that has rearranged, and may no longer end as it was cut.", "HSE06 was run on a mesh that is coarse for a slab with no gap, so its band edges are less sure.", "HSE06 changes the step in potential across the face by 0.4 eV, far more than usual, so its band edges are less sure.", "Another cut of this face gives 0.74 J/m², as the mean of its two sides.", "The remaining notes are on the crystal's structure and ground state.", "Learned potentials relaxed some other structures of this formula and put them higher, and DFT didn't calculate them, so one may still be lower."]}, "run_times": {"this_property": ["The learned potential PET-OMat, first guess at the structure, which DFT may not use (44 atoms): 12 s on 4 vCPUs (AMD EPYC).", "The learned potential PET-OMat, screening and relaxations of candidate slabs, 4 runs: from 1.9 min (at most 128 atoms, 1 face) to 9.4 min (at most 200 atoms, 8 faces) on 16 vCPUs, summing to 21 min.", "r²SCAN relaxation in a fixed cell (88 atoms, 4 k-points, cell with vacuum, 5 steps): 5 s on one H100 GPU.", "r²SCAN relaxation in a fixed cell, 7 runs (cell with vacuum): from 24 s (44 atoms, 4 k-points, 6 steps) to 9.6 min (176 atoms, 15 k-points, 6 steps) on 16 vCPUs, summing to 17 min.", "r²SCAN single point, 3 runs: from 53 s (44 atoms, 24 k-points) to 2.6 min (88 atoms, 6 k-points, cell with vacuum) on 4 vCPUs (Intel Xeon 6975P-C), summing to 4.9 min.", "r²SCAN single point, 13 runs: from 11 s (44 atoms, 4 k-points, cell with vacuum) to 8.8 min (176 atoms, 28 k-points, cell with vacuum) on 16 vCPUs (AMD EPYC), summing to 22 min.", "r²SCAN single point with band energies, 4 runs: from 8 s (44 atoms, 15 k-points, bands at 1 k-point) to 16 min (176 atoms, 28 k-points, bands at 14 k-points, cell with vacuum) on 16 vCPUs (AMD EPYC), summing to 21 min.", "HSE06 single point with band energies (44 atoms, 15 k-points, bands at 1 k-point): 39 s on 32 vCPUs (AMD EPYC).", "HSE06 single point, 3 runs (cell with vacuum): from 49 s (44 atoms, 4 k-points) to 13 min (88 atoms, 6 k-points) on 16 vCPUs (AMD EPYC), summing to 17 min.", "Together these used 27 vCPU-hours and 5 s of an H100.", "These runs were for 4 cuts of its faces together."]}}